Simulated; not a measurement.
{"material": "amorphous SiO₂/largely crystalline HfO₂ with an oxide layer of 50% Ge and 50% Lu", "family": "dipole layers between amorphous silica and largely crystalline hafnia", "design": {"dopant": "Ge", "codopant": "Lu", "share": 50}, "added_cations_1e14_per_cm2": {"Ge": 3.63, "Lu": 3.63}, "method": "Learned potentials made this structure. NEP89 quenched the two films, and PET-MAD relaxed them, and then, with every mass set to 25 u, melted the middle of the stack at 5000 K, held it at 3200 K for 4.5 ps, cooled it to 1400 K in 9 ps and then to 100 K, and relaxed it. r²SCAN at 500 eV (PAW, Γ point, dipole correction) then relaxed it for up to 12 steps, towards 0.12 eV/Å. Atoms tagged 0 stayed where the potentials put them, and those tagged 2 moved as one body. The undoped stacks' and crystalline oxides' values were calculated beforehand in the DFT code, with the same PAW files. A threshold shift is the vacuum step of a blank, which is the same stack with a layer of HfO₂, less this stack's.", "check_against_measurements": "This method missed its check: for six elements, differences between mean shifts were 0.32 V off, where 0.25 was allowed and predicting no change gives 0.44. That supports a large change's direction, and not its size. The other quantities are unchecked. No measured shift was compared for Ge. No measured shift was compared for Lu.", "limits": "There is no silicon channel, gate metal or fixed charge, and the layer was put at the interface by hand. The potentials have no explicit long-range electrostatics. PET-MAD's energies favour large dipoles more than r²SCAN's do, so it probably exaggerates differences between layers. The slab's free faces can set its gap. The melt's height is fixed by an assumed volume for each oxide, which the added thickness mostly repeats.", "note": "This is one small glass. Its step scatters from glass to glass by 0.6 to 1.2 V, depending on the layer, so only the mean of many is a prediction. A state's shares are as the DFT code divides it among the atoms, and another division would give other shares.", "zero_of_the_shifts": "The blank only adds HfO₂ to HfO₂, which should shift nothing, yet its vacuum step lies 0.26 ± 0.05 V from that of the stack with no layer, for an unknown cause. So the zero of these shifts is unsure by about that much, and those from the blank were mostly more negative than the measured ones. This layer's mean shift is negative from the blank and positive from the stack with no layer, so the calculation doesn't show which way it moves a threshold.", "threshold_shift_of_all_cells_V": {"mean": -0.124, "standard_error": 0.075, "cells": 124, "mean_from_the_stack_with_no_layer": 0.142}, "r2SCAN": {"vacuum_step_hafnia_less_silica_eV": -2.056, "slab_gap_eV": 4.196, "highest_filled_state_shares": {"Si": 0.01, "O": 0.93, "Hf": 0.02, "Lu": 0.03, "Ge": 0.0}, "lowest_empty_state_shares": {"Si": 0.0, "O": 0.39, "Hf": 0.61, "Lu": 0.0, "Ge": 0.0}, "threshold_shift_V": 0.363, "largest_force_left_eV_per_angstrom": 1.34, "dopants": {"Ge": {"effective_coordination_number": 3.98, "oxygen_bond_angstrom": 1.76, "share_of_its_oxygens_on_Si": 0.38, "share_of_its_oxygens_on_Hf": 0.44}, "Lu": {"effective_coordination_number": 4.23, "oxygen_bond_angstrom": 2.125, "share_of_its_oxygens_on_Si": 0.35, "share_of_its_oxygens_on_Hf": 0.53}}, "Si_O_Si_bridges": 41, "oxygens_on_one_Si": 14, "O_O_bonds": 0}, "structure_from_the_learned_potentials": {"cell_angstrom": [10.5, 10.5, 29.0], "elements": "Si O O O O O Si O O O O O Si Si O Si O O O Si O O O Si O Si Si Si O O Si Si O Si Si Si O O O Si Si O Si O O Si O O O O O Si O Si O O O O Si O Si O Si O O O O O O O O O O O O O O O Hf Hf O O O O O Hf Hf Hf Hf O O O O O O O Hf O Hf Hf O Hf O Hf Hf O O O O O Hf O O O O O O Hf O O O Hf O O Hf Hf O Hf O O Hf O Hf Hf O Hf O O O O O O Hf Hf O O Lu O Ge O O O Ge O O Ge O Lu Lu O O O O Lu O Ge", "tags": "1101111100111111100001001000011101100010000010000010101010100010111001111112221212212121112122112122222122211121121221121211111222122122111222111111111111111111111111", "positions_angstrom": [[9.362, 4.046, 15.255], [1.616, 5.149, 12.793], [5.498, 1.942, 7.707], [5.427, 8.311, 11.758], [8.104, 3.256, 14.718], [3.766, 7.709, 9.76], [2.545, 6.784, 9.326], [10.463, 3.016, 15.785], [8.62, 5.064, 6.608], [3.021, 6.167, 7.914], [1.826, 1.004, 11.579], [6.58, 3.183, 12.139], [4.824, 8.741, 10.327], [6.001, 4.65, 12.334], [0.252, 7.421, 12.728], [5.507, 4.987, 15.296], [4.363, 4.767, 12.033], [2.45, 4.68, 5.705], [6.457, 4.384, 7.936], [3.416, 8.642, 6.168], [3.221, 0.674, 7.347], [8.303, 5.794, 9.153], [1.993, 8.897, 6.964], [6.089, 3.212, 6.885], [6.86, 5.658, 11.358], [8.752, 9.887, 7.23], [2.376, 6.126, 6.399], [6.188, 8.374, 7.719], [5.011, 3.895, 5.882], [3.683, 1.904, 9.817], [3.002, 5.641, 12.068], [3.368, 0.97, 11.097], [9.232, 0.253, 5.93], [8.305, 6.081, 10.754], [0.092, 5.748, 12.802], [0.744, 7.982, 7.491], [3.233, 3.182, 7.7], [9.786, 8.64, 7.402], [1.131, 7.554, 9.03], [7.53, 5.58, 7.723], [8.826, 3.444, 6.509], [0.48, 1.343, 7.548], [0.002, 1.269, 5.988], [3.533, 9.895, 5.138], [2.419, 5.76, 10.55], [3.462, 3.5, 6.101], [7.404, 2.807, 6.037], [4.726, 8.61, 7.102], [8.807, 0.345, 8.549], [3.287, 2.171, 5.194], [3.675, 9.44, 13.437], [3.953, 1.818, 8.249], [9.706, 1.541, 12.533], [2.821, 0.724, 5.741], [3.391, 7.039, 12.861], [9.991, 2.781, 5.581], [4.263, 1.449, 12.353], [9.069, 2.975, 8.051], [4.62, 8.097, 13.152], [6.768, 6.92, 7.301], [9.789, 1.638, 8.608], [0.836, 6.633, 6.561], [0.182, 0.936, 11.436], [7.237, 9.408, 7.056], [3.944, 10.065, 10.534], [10.385, 1.777, 10.068], [9.554, 5.371, 11.588], [3.229, 7.18, 5.487], [1.272, 0.677, 5.227], [5.688, 8.036, 14.321], [6.6, 7.436, 18.738], [6.07, 8.748, 9.293], [0.657, 4.925, 19.181], [8.12, 3.538, 18.504], [6.787, 10.136, 19.134], [10.025, 5.356, 23.813], [1.968, 5.362, 23.852], [7.536, 3.614, 22.044], [0.658, 1.32, 16.521], [0.82, 0.106, 23.433], [8.608, 9.277, 13.321], [10.063, 3.606, 21.855], [1.97, 8.856, 23.852], [8.99, 8.882, 19.86], [4.77, 5.368, 23.794], [2.482, 8.963, 18.393], [3.401, 8.861, 22.317], [9.751, 3.616, 19.79], [0.05, 6.529, 16.578], [1.07, 7.411, 18.131], [4.772, 1.867, 23.795], [8.87, 1.686, 20.244], [10.062, 7.108, 21.856], [4.811, 7.113, 21.835], [3.65, 1.971, 20.205], [6.219, 1.907, 19.872], [8.653, 5.364, 22.34], [4.281, 6.058, 15.344], [8.653, 1.864, 22.34], [0.821, 7.109, 23.434], [7.538, 7.116, 22.044], [6.061, 0.116, 23.427], [4.77, 8.865, 23.791], [4.313, 2.134, 16.622], [0.822, 3.608, 23.434], [2.282, 0.108, 22.034], [4.81, 3.611, 21.839], [6.168, 1.546, 17.086], [9.983, 5.203, 14.216], [6.214, 5.26, 19.637], [6.063, 3.615, 23.427], [0.789, 2.174, 19.653], [7.889, 9.235, 16.858], [7.21, 5.366, 23.857], [3.931, 8.814, 20.091], [2.285, 3.611, 22.037], [10.026, 8.864, 23.812], [10.482, 0.28, 19.636], [3.874, 0.012, 18.082], [1.972, 1.857, 23.852], [9.475, 0.945, 17.843], [6.063, 7.116, 23.424], [6.431, 5.361, 16.581], [2.649, 8.351, 16.181], [4.863, 6.852, 19.71], [7.625, 5.526, 18.101], [4.902, 3.499, 15.348], [3.402, 1.86, 22.32], [7.213, 1.867, 23.862], [7.535, 0.117, 22.045], [5.203, 3.578, 19.853], [7.21, 8.867, 23.858], [3.401, 5.363, 22.32], [4.902, 0.273, 19.706], [2.282, 7.111, 22.032], [8.653, 8.866, 22.338], [1.08, 8.955, 20.051], [8.9, 5.487, 20.225], [3.649, 5.24, 20.213], [4.809, 0.114, 21.838], [10.03, 1.858, 23.808], [10.061, 0.104, 21.853], [10.373, 7.159, 19.707], [7.604, 1.499, 18.375], [4.321, 3.613, 18.12], [3.758, 7.081, 18.078], [2.291, 3.52, 18.915], [1.181, 10.403, 17.997], [7.747, 8.744, 18.492], [6.286, 0.443, 14.021], [9.057, 7.051, 18.093], [0.826, 0.213, 14.984], [9.509, 8.584, 12.048], [9.084, 5.078, 16.528], [10.459, 9.809, 11.256], [4.536, 0.501, 13.787], [6.201, 5.232, 13.85], [7.282, 9.191, 14.866], [7.772, 1.932, 13.217], [2.288, 2.328, 17.148], [8.554, 7.684, 10.913], [1.806, 5.577, 16.357], [3.663, 0.941, 15.174], [1.508, 8.913, 14.437], [10.413, 7.925, 15.349], [3.146, 6.67, 16.452]]}, "structure_after_r2SCAN": {"cell_angstrom": [10.5, 10.5, 29.0], "elements": "Si O O O O O Si O O O O O Si Si O Si O O O Si O O O Si O Si Si Si O O Si Si O Si Si Si O O O Si Si O Si O O Si O O O O O Si O Si O O O O Si O Si O Si O O O O O O O O O O O O O O O Hf Hf O O O O O Hf Hf Hf Hf O O O O O O O Hf O Hf Hf O Hf O Hf Hf O O O O O Hf O O O O O O Hf O O O Hf O O Hf Hf O Hf O O Hf O Hf Hf O Hf O O O O O O Hf Hf O O Lu O Ge O O O Ge O O Ge O Lu Lu O O O O Lu O Ge", "tags": "1101111100111111100001001000011101100010000010000010101010100010111001111112221212212121112122112122222122211121121221121211111222122122111222111111111111111111111111", "positions_angstrom": [[9.533, 4.08, 15.441], [1.683, 4.966, 12.676], [5.498, 1.942, 7.707], [5.336, 7.971, 11.673], [8.434, 3.036, 14.935], [3.571, 8.083, 9.618], [2.566, 6.871, 9.301], [10.689, 3.313, 16.356], [8.62, 5.064, 6.608], [3.021, 6.167, 7.914], [1.907, 0.819, 11.496], [6.628, 3.089, 12.245], [4.862, 8.732, 10.318], [6.088, 4.572, 12.441], [0.336, 7.257, 12.726], [5.585, 4.85, 15.413], [4.46, 4.745, 12.144], [2.45, 4.68, 5.705], [6.457, 4.384, 7.936], [3.416, 8.642, 6.168], [3.221, 0.674, 7.347], [8.294, 5.752, 9.17], [1.993, 8.897, 6.964], [6.089, 3.212, 6.885], [6.947, 5.547, 11.452], [8.752, 9.887, 7.23], [2.376, 6.126, 6.399], [6.188, 8.374, 7.719], [5.011, 3.895, 5.882], [3.697, 1.906, 9.822], [3.082, 5.589, 12.102], [3.47, 0.991, 11.128], [9.232, 0.253, 5.93], [8.35, 5.977, 10.775], [0.176, 5.592, 12.777], [0.744, 7.982, 7.491], [3.233, 3.182, 7.7], [9.786, 8.64, 7.402], [1.083, 7.507, 9.026], [7.53, 5.58, 7.723], [8.826, 3.444, 6.509], [0.48, 1.343, 7.548], [0.002, 1.269, 5.988], [3.533, 9.895, 5.138], [2.672, 5.875, 10.555], [3.462, 3.5, 6.101], [7.404, 2.807, 6.037], [4.726, 8.61, 7.102], [8.807, 0.345, 8.549], [3.287, 2.171, 5.194], [3.753, 9.41, 13.281], [3.953, 1.818, 8.249], [9.877, 1.451, 12.562], [2.821, 0.724, 5.741], [3.335, 6.95, 13.029], [9.991, 2.781, 5.581], [4.157, 1.57, 12.493], [9.069, 2.975, 8.051], [4.612, 7.992, 13.126], [6.768, 6.92, 7.301], [9.789, 1.638, 8.608], [0.836, 6.633, 6.561], [0.264, 0.811, 11.41], [7.237, 9.408, 7.056], [4.38, 10.213, 10.717], [10.407, 1.683, 10.076], [9.602, 5.239, 11.59], [3.229, 7.18, 5.487], [1.272, 0.677, 5.227], [5.669, 7.961, 14.308], [6.794, 7.512, 19.038], [6.113, 8.658, 9.306], [0.605, 5.223, 19.072], [8.394, 3.68, 18.535], [6.945, 10.304, 19.237], [10.193, 5.467, 23.943], [2.136, 5.473, 23.982], [7.704, 3.725, 22.174], [0.59, 1.21, 16.549], [0.988, 0.218, 23.563], [8.747, 9.079, 13.42], [10.23, 3.717, 21.985], [2.137, 8.967, 23.982], [9.153, 9.031, 19.927], [4.938, 5.479, 23.924], [2.618, 9.093, 18.542], [3.568, 8.972, 22.448], [9.914, 3.766, 19.89], [0.128, 6.678, 16.748], [1.178, 7.631, 18.209], [4.939, 1.978, 23.926], [9.064, 1.841, 20.359], [10.23, 7.219, 21.986], [4.979, 7.224, 21.965], [3.764, 1.897, 20.41], [6.201, 2.196, 19.78], [8.821, 5.475, 22.47], [4.334, 5.906, 15.443], [8.82, 1.975, 22.47], [0.988, 7.22, 23.564], [7.706, 7.227, 22.174], [6.229, 0.227, 23.557], [4.938, 8.976, 23.922], [4.458, 1.878, 16.673], [0.99, 3.719, 23.564], [2.45, 0.219, 22.164], [4.978, 3.722, 21.969], [6.425, 1.578, 17.042], [10.15, 5.017, 14.216], [6.132, 5.176, 19.479], [6.23, 3.726, 23.557], [0.814, 2.43, 19.209], [7.781, 9.045, 16.884], [7.378, 5.477, 23.987], [4.068, 8.924, 20.199], [2.452, 3.722, 22.167], [10.193, 8.975, 23.942], [10.573, 0.393, 19.674], [4.059, 0.156, 18.178], [2.14, 1.968, 23.982], [9.441, 0.742, 17.966], [6.23, 7.227, 23.554], [6.471, 5.279, 16.708], [2.805, 8.408, 16.143], [5.007, 6.948, 19.832], [7.706, 5.593, 18.197], [4.994, 3.358, 15.456], [3.57, 1.972, 22.45], [7.381, 1.978, 23.992], [7.702, 0.228, 22.176], [4.795, 3.67, 19.853], [7.378, 8.978, 23.988], [3.568, 5.474, 22.45], [5.056, 0.397, 19.859], [2.45, 7.222, 22.163], [8.82, 8.978, 22.468], [1.246, 9.122, 20.153], [8.996, 5.615, 20.372], [3.741, 5.451, 20.365], [4.977, 0.225, 21.969], [10.198, 1.969, 23.938], [10.228, 0.215, 21.983], [10.48, 7.264, 19.809], [7.687, 1.712, 18.472], [3.97, 3.544, 18.07], [3.922, 7.234, 18.147], [1.888, 3.826, 17.703], [1.318, 10.516, 18.059], [7.854, 8.875, 18.602], [6.443, 0.332, 13.779], [9.157, 7.158, 18.212], [0.767, 0.182, 14.974], [9.593, 8.429, 12.091], [9.095, 5.312, 16.481], [10.498, 9.686, 11.293], [4.683, 0.424, 13.692], [6.322, 5.091, 13.984], [7.294, 9.107, 14.844], [7.949, 1.905, 13.253], [2.372, 2.029, 16.651], [8.595, 7.577, 10.968], [1.954, 5.664, 16.58], [4.062, 0.573, 15.262], [1.614, 8.922, 14.401], [10.599, 7.892, 15.369], [3.35, 6.797, 16.516]]}, "run_times": ["melt and quench of 2 cells with the learned potential PET-MAD, 64 runs (166 atoms): 2,081 to 5,269 s each on 4 vCPUs (AMD EPYC, Intel Xeon).", "r²SCAN relaxation, 128 runs (166 atoms): 111 to 739 s each on 16 vCPUs (AMD EPYC, Intel Xeon).", "HSE06 single point, 4 runs (166 atoms): 415 to 2,049 s each on 16 vCPUs (AMD EPYC, Intel Xeon)."]}